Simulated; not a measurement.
{"formula": "CaBiGaO5", "space_group": "C2/c", "property": "effective masses", "method": {"name": "r²SCAN without spin–orbit coupling or phonons, as the bare bands' conductivity masses, averaged over each edge's carriers at 300 K", "program": "The DFT code and BoltzTraP2 26.3.1", "known_error": "We have no test on bands as narrow as its holes', whose masses depend strongly on the functional, and whose real carriers often hop as small polarons, while in our tests the electrons' masses of 12 semiconductors were 8% off HSE06's."}, "notes": ["A carrier's mass is the harmonic mean over directions.", "The distance to the next band is the least at one k-point, among the states within 0.1 eV of the edge.", "Spin–orbit coupling on its heavy atoms can change the masses markedly.", "Coordinates of k are in the reciprocal axes of the conventional cell.", "The remaining notes are on the crystal's structure and ground state.", "The gap in r²SCAN is typically 20 to 30% too narrow, by our tests."], "caution": "Some of these results are doubtful; see the notes after them.", "structure": {"cell": {"a": 6.861, "b": 9.309, "c": 7.537, "beta": 114.34}, "sites": [["Ca", "4e", 0, 0.339, 0.25], ["Bi", "4a", 0, 0, 0], ["Ga", "4e", 0, 0.6855, 0.25], ["O", "4e", 0, 0.0924, 0.25], ["O", "8f", 0.1185, 0.2044, 0.6176], ["O", "8f", 0.1801, 0.4461, 0.9244]], "relaxed_in": "r²SCAN", "starting_structure": "a calculated one from the Alexandria database"}, "values": {"electron_mass_mₑ": 0.4, "electron_masses_by_direction_mₑ": {"at 8° from a": 0.38, "along b": 0.39, "at 8° from the normal to the ab plane": 0.44}, "electron_density_of_states_mass_mₑ": 0.39, "effective_density_of_conduction_states_at_300_K_per_cm3": 6.1e+18, "conduction_bottom_at": "Γ", "distance_to_the_next_conduction_band_eV": 1.93, "hole_mass_mₑ": 3.0, "hole_masses_by_direction_mₑ": {"at 12° from [101]": 2.0, "at 6° from [10−1]": 3.1, "along b": 5.3}, "hole_density_of_states_mass_mₑ": 3.8, "effective_density_of_valence_states_at_300_K_per_cm3": 1.9e+20, "valence_top_at": "Γ", "distance_to_the_next_valence_band_eV": 0.13}, "ground_state": {"method": "r²SCAN", "program": "dft", "energy_above_hull_meV_per_atom": 2, "magnetic_order": "none"}, "notes_on_the_results": {"notes": ["HSE06 puts the valence top at zone-boundary point k = (0.5, 0.5, 0), so the holes' masses may differ from these."]}, "run_times": {"this_property": ["r²SCAN single point with band energies, 5 runs (16 atoms, 45 k-points): from 11 s (bands at 90 k-points) to 32 s (bands at 282 k-points) on 16 vCPUs (AMD EPYC), summing to 96 s.", "BoltzTraP2, band interpolation and Boltzmann transport (16 atoms, 6 bands, 436 irreducible k-points): 8 s on 4 vCPUs (AMD EPYC).", "Together these used 26 vCPU-minutes."]}}